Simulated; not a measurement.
{"formula": "LaPd2Ga5", "space_group": "Immm", "property": "plasma frequency and Fermi velocity", "method": {"name": "r²SCAN", "program": "The DFT code and BoltzTraP2 26.3.1", "known_error": "In our tests on 28 metals, its plasma frequencies missed the measured ones by 13% in the median and were mostly too high, most of all in the magnets Fe and FeSn, at 1.7 and 2.6 times the measured."}, "notes": ["BoltzTraP2 interpolated the bands from 244 irreducible k-points. The sums over the Fermi surface are at 300 K, without spin–orbit coupling. The plasma frequency is Drude's, unscreened. All electrons are taken to have one mean free path λ, which isn't calculated. Correlations that make electrons heavier are left out."], "values": {"plasma_frequency_eV": 5.01, "rms_fermi_velocity_1e5_m_per_s": 7.86, "resistivity_times_mean_free_path_1e-16_ohm_m2": 16.1, "lowest_plasma_frequency_eV": 4.28, "highest_plasma_frequency_eV": 5.45, "resistivity_times_mean_free_path_along_best_axis_1e-16_ohm_m2": 14.3, "resistivity_times_mean_free_path_along_worst_axis_1e-16_ohm_m2": 20.5}, "structure": {"cell": {"a": 4.156, "b": 7.099, "c": 10.016}, "sites": [["La", "2a", 0, 0, 0], ["Pd", "4j", 0.5, 0, 0.2602], ["Ga", "2d", 0.5, 0, 0.5], ["Ga", "8l", 0, 0.1906, 0.3571]], "relaxed_in": "r²SCAN", "starting_structure": "a calculated one from the Alexandria database"}, "ground_state": {"method": "r²SCAN", "program": "dft", "energy_above_hull_meV_per_atom": 54, "magnetic_order": "none"}, "notes_on_the_results": {"notes": ["The plasma frequency is 5.45 eV along c, 5.22 along a and 4.28 along b, with a root mean square of 5.01. On their own k-mesh, these sums have 0.29 states per eV and atom at the Fermi level.", "The resistivity times λ is 14.3 × 10⁻¹⁶ Ω m² along c, 14.7 along a and 20.5 along b, with a harmonic mean of 16.1."]}, "run_times": {"this_property": ["r²SCAN single point with band energies (8 atoms, 288 k-points, bands at 98 k-points): 25 s on 4 vCPUs (AMD EPYC).", "r²SCAN single point with band energies, 2 runs (8 atoms, 288 k-points): 12 s (bands at 244 k-points) and 13 s (bands at 320 k-points) on 16 vCPUs (AMD EPYC).", "BoltzTraP2, band interpolation and Boltzmann transport, 2 runs (8 atoms, 5 bands): 7 s (98 irreducible k-points) and 7 s (244 irreducible k-points) on 4 vCPUs (AMD EPYC).", "Together these used 9.3 vCPU-minutes."]}}